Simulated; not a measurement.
{"formula": "BaCu3Ti4O12", "space_group": "Im-3", "property": "phonon spectrum", "method": {"name": "harmonic phonons by finite displacements in r²SCAN", "program": "Our DFT code for the forces and phonopy 4.13 for the interpolation, with our own scripts for the force constants and sums", "known_error": "In our tests of r²SCAN, 11 of 136 crystals with a measured structure had an imaginary mode, and in 7 crystals whose lowest mode was at 20i to 73i cm⁻¹, VASP's lay within 9 cm⁻¹ of it."}, "notes": ["The force constants are from frozen waves at 3 distinct wavevectors, on a superlattice that is at least 12 Å across.", "The LO–TO splitting is from Born charges and ε∞ found by perturbation theory in our DFT code with PBEsol+U, on the crystal as relaxed in PBEsol+U, with a U of 7 eV on Cu, so the longitudinal modes and the highest frequency are less sure than the rest.", "The zone's boundary is listed only where a wave doubles the cell.", "The dispersion's lines are in the reciprocal axes of the conventional cell, and run from Γ up to the wave that doubles the primitive cell. A point with * is interpolated, which is least sure for the lowest branches, and can make a real mode imaginary. At ζ = 0 the longitudinal modes have their shift for that direction. A mode with * that lies below the lowest calculated one may be the interpolation's own error.", "A negative frequency is an imaginary one.", "The remaining notes are on the crystal's structure and ground state.", "r²SCAN can choose the wrong magnetic order, or give one to a crystal that really has none."], "caution": "Some of these results are doubtful; see the notes after them.", "values": {"has_imaginary_modes": true, "most_imaginary_frequency_cm-1": -89, "most_imaginary_at": "H", "highest_frequency_cm-1": 718, "optical_frequencies_at_gamma_cm-1": [-88, -88, -66, -66, -66, 126, 126, 126, 129, 148, 148, 148, 173, 173, 173, 266, 266, 266, 312, 331, 331, 331, 334, 334, 334, 347, 347, 360, 360, 360, 378, 378, 378, 387, 387, 387, 387, 387, 429, 429, 429, 440, 452, 452, 452, 459, 459, 459, 499, 499, 499, 501, 542, 542, 686, 686, 686], "frequencies_at_zone_boundary_cm-1": {"H": [-89, -89, -89, 63, 63, 63, 138, 138, 138, 155, 155, 155, 198, 198, 198, 208, 208, 208, 219, 219, 219, 239, 239, 239, 322, 329, 329, 334, 334, 334, 370, 370, 370, 372, 372, 372, 399, 399, 405, 405, 405, 427, 427, 427, 448, 448, 448, 448, 448, 483, 498, 498, 498, 542, 564, 564, 650, 650, 650, 718], "N": [-53, -49, 105, 120, 124, 128, 131, 141, 148, 152, 161, 172, 173, 198, 243, 257, 259, 265, 266, 273, 286, 286, 288, 298, 307, 322, 322, 322, 327, 334, 344, 358, 365, 371, 372, 378, 388, 397, 402, 402, 408, 418, 421, 425, 435, 438, 455, 459, 470, 476, 481, 494, 498, 534, 536, 542, 668, 672, 687, 694]}, "dispersion_cm-1": {"(ζ, 0, 0)": {"ζ = 0": [-88, -88, -66, -66, 0, 0, 0, 126, 126, 126, 129, 147, 148, 148, 165, 173, 173, 213, 267, 267, 312, 331, 331, 331, 334, 334, 334, 347, 347, 357, 360, 360, 375, 378, 378, 378, 387, 387, 387, 387, 429, 429, 429, 440, 452, 452, 452, 453, 459, 459, 494, 499, 499, 501, 542, 542, 658, 686, 686, 686], "ζ = 1/2*": [-95, -53, -44, 65, 97, 100, 128, 132, 136, 140, 141, 169, 172, 183, 183, 183, 247, 252, 260, 268, 272, 283, 292, 303, 314, 320, 332, 337, 340, 348, 352, 355, 357, 375, 383, 388, 389, 390, 392, 402, 412, 423, 430, 431, 432, 439, 448, 465, 469, 470, 492, 493, 496, 523, 544, 551, 669, 671, 672, 706], "ζ = 1": [-89, -89, -89, 63, 63, 63, 138, 138, 138, 155, 155, 155, 198, 198, 198, 208, 208, 208, 219, 219, 219, 239, 239, 239, 322, 329, 329, 334, 334, 334, 370, 370, 370, 372, 372, 372, 399, 399, 405, 405, 405, 427, 427, 427, 448, 448, 448, 448, 448, 483, 498, 498, 498, 542, 564, 564, 650, 650, 650, 718]}, "(ζ, ζ, 0)": {"ζ = 0": [-88, -88, -66, -66, 0, 0, 0, 126, 126, 126, 129, 147, 148, 148, 165, 173, 173, 213, 267, 267, 312, 331, 331, 331, 334, 334, 334, 347, 347, 357, 360, 360, 375, 378, 378, 378, 387, 387, 387, 387, 429, 429, 429, 440, 452, 452, 452, 453, 459, 459, 494, 499, 499, 501, 542, 542, 658, 686, 686, 686], "ζ = 1/4*": [-69, -53, 70, 73, 103, 118, 127, 131, 131, 142, 147, 150, 163, 168, 181, 187, 194, 220, 264, 278, 288, 309, 316, 320, 324, 328, 340, 341, 344, 351, 351, 361, 363, 373, 374, 381, 382, 395, 405, 411, 415, 422, 429, 435, 438, 443, 443, 456, 465, 466, 490, 493, 497, 520, 540, 542, 661, 681, 687, 690], "ζ = 1/2": [-53, -49, 105, 120, 124, 128, 131, 141, 148, 152, 161, 172, 173, 198, 243, 257, 259, 265, 266, 273, 286, 286, 288, 298, 307, 322, 322, 322, 327, 334, 344, 358, 365, 371, 372, 378, 388, 397, 402, 402, 408, 418, 421, 425, 435, 438, 455, 459, 470, 476, 481, 494, 498, 534, 536, 542, 668, 672, 687, 694]}, "(ζ, ζ, ζ)": {"ζ = 0": [-88, -88, -66, -66, 0, 0, 0, 126, 126, 126, 129, 147, 148, 148, 165, 173, 173, 213, 267, 267, 312, 331, 331, 331, 334, 334, 334, 347, 347, 357, 360, 360, 375, 378, 378, 378, 387, 387, 387, 387, 429, 429, 429, 440, 452, 452, 452, 453, 459, 459, 494, 499, 499, 501, 542, 542, 658, 686, 686, 686], "ζ = 1/2*": [126, 126, 126, 135, 135, 135, 145, 145, 154, 154, 154, 183, 245, 245, 245, 276, 276, 279, 279, 279, 290, 290, 290, 299, 310, 310, 310, 322, 322, 322, 325, 325, 357, 357, 357, 388, 388, 388, 410, 410, 410, 420, 420, 420, 432, 432, 432, 478, 478, 478, 485, 496, 496, 531, 531, 531, 673, 686, 686, 686], "ζ = 1": [-89, -89, -89, 63, 63, 63, 138, 138, 138, 155, 155, 155, 198, 198, 198, 208, 208, 208, 219, 219, 219, 239, 239, 239, 322, 329, 329, 334, 334, 334, 370, 370, 370, 372, 372, 372, 399, 399, 405, 405, 405, 427, 427, 427, 448, 448, 448, 448, 448, 483, 498, 498, 498, 542, 564, 564, 650, 650, 650, 718]}}, "density_of_states": {"bin_width_cm-1": 40, "percent_of_modes": [0, 1, 4, 11, 6, 3, 6, 8, 11, 11, 11, 8, 5, 5, 0, 0, 4, 3], "percent_imaginary": 1.9}, "mean_frequency_cm-1": null, "zero_point_energy_meV_per_atom": null, "vibrational_entropy_J_per_K_mol_atoms": null, "isochoric_heat_capacity_J_per_K_mol_atoms": null}, "structure": {"cell": {"a": 7.484}, "sites": [["Ba", "2a", 0, 0, 0], ["Cu", "6b", 0, 0.5, 0.5], ["Ti", "8c", 0.25, 0.25, 0.25], ["O", "24g", 0, 0.1832, 0.3089]], "relaxed_in": "r²SCAN", "starting_structure": "a calculated one from the Open Quantum Materials Database"}, "ground_state": {"method": "r²SCAN", "program": "our DFT code", "energy_above_hull_meV_per_atom": 87, "magnetic_order": "antiferromagnetic"}, "notes_on_the_results": {"notes": ["There are imaginary modes at 3 of the 3 wavevectors that were calculated. The lowest calculated mode is 89i cm⁻¹ at H. It has 97% of its kinetic energy on Ti. Ti moves furthest. So the crystal would distort at 0 K, unless zero-point motion prevents it. Heat can make such a structure stable, which harmonic phonons can't show.", "The optical frequencies at Γ are without the shift of the longitudinal modes, which takes none above the highest.", "The sums over the modes don't count as values, since they need every mode to be real. With every imaginary mode, which is 1.9% of all, taken as a real one of the same size, the sums over the zone give a mean frequency of 339 cm⁻¹, a zero-point energy of 63.1 meV per atom, and at 298 K an entropy of 19.3 and a heat capacity of 19.6 J/(K·mol of atoms). The lowest gap in the spectrum runs from 564 to 650 cm⁻¹.", "The forces are those of its calculated antiferromagnetic order at 0 K.", "The remaining notes are on the crystal's structure and ground state.", "Without a U, the gap in r²SCAN of a compound with moments on an open d shell can be several times too narrow."]}, "run_times": {"this_property": ["Our DFT code, r²SCAN single point, 30 runs (spin-polarised): from 15 s (40 atoms, 108 k-points) to 8.3 min (80 atoms, 54 k-points) on 16 vCPUs, summing to 2.4 h.", "Our DFT code, PBEsol+U single point, 2 runs (40 atoms, 3×3×3 k-mesh, spin-polarised): 22 to 25 s each on 4 vCPUs (Intel Xeon).", "Our DFT code, PBEsol+U single point (40 atoms, 5×5×5 k-mesh, spin-polarised): 16 s on 16 vCPUs (Intel Xeon).", "Our DFT code, PBEsol+U search for the lowest filling of the orbitals (40 atoms, 2×2×2 k-mesh, spin-polarised, light settings): 65 s on 4 vCPUs (Intel Xeon).", "Our DFT code, PBEsol+U relaxation (40 atoms, 3×3×3 k-mesh, spin-polarised, 5 steps): 22 s on 16 vCPUs (Intel Xeon).", "Our DFT code, PBEsol+U single point with band energies, 2 runs (40 atoms, 5×5×5 k-mesh, spin-polarised): 12 s (bands at 17 k-points) and 18 s (bands at 10 k-points) on 16 vCPUs.", "Our DFT code, PBEsol+U DFPT permittivity and Born charges with their ground state (40 atoms, 54 k-points, further k-points of its own for the field's response, spin-polarised): 1.7 min on 16 vCPUs (Intel Xeon).", "phonopy, phonon spectrum and thermal properties from given force constants (20 atoms): 3 s on 4 vCPUs (AMD EPYC).", "phonopy, phonon density of states from given force constants (20 atoms): 2 s on 4 vCPUs (AMD EPYC).", "phonopy, phonon dispersion from given force constants (20 atoms): 2 s on 4 vCPUs (AMD EPYC).", "Together these used 40 vCPU-hours."]}}